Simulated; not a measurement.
{"formula": "LaYAg2", "space_group": "P4/mmm", "property": "magnetic ground state among collinear orders", "method": {"name": "r²SCAN", "program": "dft", "known_error": "On metals with no moment on V to Ni or in an f shell in our tests, it told rightly whether a magnet has a net moment or is an antiferromagnet in 4 of 7, gave moments to 7 of 18 that have no magnetic order, and made weak magnets' moments several times too large. Its competing phases and elements may have used any of our builds. Put on one zero, their energies agreed within 0.13 meV per atom in nine of ten, but about one magnetic run in fifty ended in another state."}, "notes": ["The moments are spins alone, and a site's is that within a sphere whose radius is about 0.4 of its atom's shortest bond.", "The polarisation is averaged over about 0.1 eV."], "caution": "Some of these results are doubtful; see the notes after them.", "structure": {"cell": {"a": 3.678, "c": 7.585}, "sites": [["La", "1a", 0, 0, 0], ["Y", "1b", 0, 0, 0.5], ["Ag", "2h", 0.5, 0.5, 0.2777]], "relaxed_in": "r²SCAN", "starting_structure": "a calculated one from the Alexandria database"}, "values": {"magnetic_order": "ferromagnetic", "kind_of_order_is_decided_in_this_method": false, "net_moment_μB_per_formula_unit": 0.11, "magnetisation_T": 0.013, "site_moments_μB": {"La": 0.07}, "spin_polarisation_at_fermi_level_percent": 10, "list_of_orders": [{"order": "parallel spins", "energy_meV_per_magnetic_atom": 0}, {"order": "no moments", "energy_meV_per_magnetic_atom": 1.8}]}, "ground_state": {"method": "r²SCAN", "program": "dft", "energy_above_hull_meV_per_atom": 6}, "notes_on_the_results": {"notes": ["By their coarse meshes of k-points, the list's energies can be several meV off.", "Learned potentials relaxed some other structures of this formula and put them higher, and DFT didn't calculate them, so one may still be lower.", "The magnetic order is undecided, since the lowest states are too close to rank with confidence. The values are for one of them. DFT often gives a metal weak moments that the real one lacks, so this one's may not be real.", "No state is clearly lower than this one, of those found from six collinear starts. The list's distances and energies, per La, are from rougher runs with fewer k-points, on the structure relaxed from parallel spins. With the two compared states relaxed and with the full k-points, the best other state lies 1.3 meV per La higher. One rougher run, whose opposed spins are slight within the atomic spheres, ended 0.4 meV per La above parallel spins, and isn't counted among the other states."]}}